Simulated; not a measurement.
{"formula": "ZnSb", "space_group": "Pbca", "property": "the band gap in the modified Becke–Johnson potential, a semilocal stand-in for a hybrid", "method": {"name": "the mBJ potential, starting from the crystal as relaxed in r²SCAN", "program": "VASP 6.6.1", "run_in": "mBJ", "in_general": "Tran and Blaha's potential (2009) is made for gaps. It is self-consistent on the ground state's structure and magnetic order, without spin–orbit coupling. In our tests against measured gaps, it erred by 0.2 eV without bias for 29 common s–p semiconductors, where r²SCAN was 0.55 too low. mBJ averaged 0.7 too low for wide-gap insulators, 0.4 for empty d shells and 1.3 for copper(I). Open d shells can be far off. VASP gives the potential and its levels, and our own scripts find the band edges.", "caveats": ["The authors of mBJ fitted its two parameters to the measured band gaps of 23 solids, and this crystal may have been among them."]}, "values": {"band_gap_in_mBJ_in_eV": 0.51, "excess_of_the_least_direct_gap_over_the_band_gap_in_mBJ_in_eV": 0.33}, "structure": {"cell": {"a": 6.22, "b": 7.729, "c": 8.138}, "sites": [["Zn", "8c", 0.0366, 0.1041, 0.1269], ["Sb", "8c", 0.1416, 0.5832, 0.8914]], "relaxed_in": "r²SCAN", "starting_structure": "a measured one from the Crystallography Open Database"}, "notes_on_the_results": {"notes": ["Band gap in mBJ, by VASP, on the structure that r²SCAN gave: 0.51 eV, indirect, from a point near k = (0.43, 0, 0) to a point near k = (0.27, 0.24, 0.12). At their nearest, the two edges' k-points lie 0.27 Å⁻¹ apart. The least direct gap is 0.84 eV, at a point near k = (0.46, 0, 0). Here k is in the reciprocal axes of the conventional cell.", "The potential's strength c, which follows from the cell's mean of |∇ρ|/ρ, is 1.19. Becke and Johnson's own potential has c = 1.", "Band gap in r²SCAN itself, by our DFT code in the ground state: 0.36 eV, indirect, from a point near k = (0.43, 0, 0) to a point near k = (0.27, 0.24, 0.12)."]}, "run_times": {"this_calculation": ["VASP, mBJ ground state and band-edge search (16 atoms, 48 k-points): 9.9 min on 16 vCPUs (AMD EPYC)."]}}